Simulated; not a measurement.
{"title": "A matched pair for the selective deposition of Ru: Ru(tmm)(CO)₃, with phenol as the inhibitor, on TiN(100) and on Si₃N₄", "precursor": "Ru(tmm)(CO)₃ [tricarbonyl(trimethylenemethane)ruthenium]", "inhibitor": "phenol", "series": ["Selective deposition: Ru(tmm)(CO)₃ [tricarbonyl(trimethylenemethane)ruthenium], after each inhibitor, on two surfaces. The first is bare TiN(100), and the second is amorphous Si₃N₄ with 4.3 NH₂ and 4.3 NH per nm²"], "method": "Plane-wave PAW DFT, on periodic slabs. Learned potentials quenched any glass and proposed the poses and paths, and r²SCAN+rVV10 refined the lowest, so it gives the structures, bond lengths and charges. The other functionals' energies are single points on those structures, with hybrids only where the slab has a gap. A lower pose or path may exist, and only a few sorts of first reaction were searched. On a layer those were up to three sorts at what is left of the surface, and one attack on the inhibitor.", "known_errors": "Such calculations failed our test of whether they predict a measured selectivity. A kinetic rule, which we fixed beforehand, turned their energies into a call of growth on one surface, on the other, or with no selectivity. It was right for 22 of 50 published cases (44%), where always saying “no selectivity” is right for 25. Of the 25 selective cases it got 6 and had 3 backwards, and it called 9 of the other 25 selective. Where all the functionals agreed it was right for 19 of 38. On 24 further cases it got 11, as does that same guess. This tests the slabs, the energies and that rule together, and says nothing of any one energy's accuracy. The simpler comparisons of rates that are given here weren't tested themselves, and neither they nor the methods' agreement should be read as a forecast of whether or where a film grows. Each surface is one small, ideal patch, which is taken to stay as it is. A rate is that of the most reactive site that was found, however scarce, so a face with few such sites can seem as reactive as one with many. Steps, grain boundaries, dirt, later reactions, the precursor's decomposition in the gas and the growth of nuclei are left out, so a ratio of first steps' rates isn't a film's selectivity. This method's transition states missed our check against measurements: r²SCAN+rVV10 put 18 of 19, mostly of small molecules on silicon and metals, lower against the gas than experiments do, and was off by 0.38 eV on average (76% of their mean size, or 3.7 decades in a rate at 250 °C), and rev-vdW-DF2 by 0.30 eV (59%). A second check judged r²SCAN+rVV10's mean errors by pass marks that we fixed beforehand. Its measurements are mostly of small molecules, and its desorptions mostly of weakly bound ones, near 200 K. The 55 free-energy barriers to desorption from metals were 22% off, mostly too high, which passes, but is no better than guessing one value for all (rev-vdW-DF2 was 30% off, mostly too low, and misses). Without Au and Ag r²SCAN+rVV10's error is 32%, which would miss. The 31 on bare oxides and graphite were 18% off, which passes (rev-vdW-DF2 was 29% off, and misses). The 20 prefactors of desorption were 1.5 decades off, mostly too high, which only just passes, but is no better than guessing one value for all. The 16 free-energy barriers to a first reaction on metals were 26% off, mostly too low, which misses (rev-vdW-DF2 was 26% off, mostly too low, and misses). The 14 free-energy barriers to a layer's decomposition on metals were 51% off, mostly too high, which misses, and is no better than guessing one value for all (rev-vdW-DF2 was 50% off, and misses). The worst was four times too high, in a perfect layer that left its fragments no free site, and 3 more layers gave no value. The 10 chances that a precursor reacts at a collision were 4.2 decades off, too high in 8, which misses, and is no better than guessing one value for all (rev-vdW-DF2 was 4.0 decades off, too high in 8, and misses). About half of those references are our estimates from the dose that saturates a face, whereas the calculation is for its best site. The 12 chances that H₂ or CH₄ reacts at a collision with a metal were 1.6 decades off, too high in 12, which passes (rev-vdW-DF2 was 1.0 decades off, too high in 10, and passes). The 43 full layers' densities were 27% off, which misses. On metals the outcome was right for 42 of 43 molecules that react on heating, and 18 of 27 that leave whole, which misses. Another 5 of its slowest cases hadn't ended. No rate was checked for a precursor of Mo, Ru or Hf, on a native oxide, or for any precursor on a layer. The Si₃N₄ slab isn't in its lowest form. The values here count from the slab as it was prepared, unless they say otherwise.", "definitions": "Energies are electronic ones, in eV, with no zero-point term. A binding energy, a top and a reaction energy count from the surface and the molecule apart, and are negative where they lie lower. A reaction's top is its highest saddle, or what stands in for one, and its products may lie higher still. Its barrier is that top above the whole molecule's bound state, as it's given. No barrier was searched between that state and the gas or a path's start, so the desorption barrier is taken as the binding's size. A reaction's values are those of the site where its path was followed, and its product may lie lower at another. A table of the fastest reaction's rates takes each method's own fastest at each temperature. But on a layer each reaction's way in from the gas was followed too, and gives the top where it's the harder step. A star marks what is bound to the surface, and ·H a molecule or ligand that has taken up a hydrogen.", "rates": {"about": "Rates are by transition-state theory, from each named method's energies on r²SCAN+rVV10's structures, with a value for each temperature. The spread is the range of the methods' logarithms. rev-vdW-DF2 and optB88-vdW are close kin, so their agreement shows little. Gases are ideal, with their translation, rigid rotation, symmetry number and spin. Calculated vibrations are r²SCAN+rVV10's harmonic ones, of the whole molecule and of the surface's light atoms that it engages. A small imaginary one counts as real, and any under 50 cm⁻¹ is raised to that. Estimated vibrations come from a rule of ours, which turns a gas's rigid motions into soft vibrations and is fitted to calculated ones, so their prefactors are only typical ones. On 919 calculated states, most of them outside that fit, it misses the free energy's thermal part by 12% on average (about 13-fold in a rate at 280 °C), and by far more with bulky ligands, so it's shifted to match a like calculated state where there is one. For a bulky precursor that is bonded or reacting on an insulator's layer, that shift instead comes from fits of ours to how tightly its structure is held, made on about 4,000 calculated states. With each face left out in turn, they miss those states' thermal part by 5% on average (about threefold in a rate at 250 °C). They're less sure in the most crowded states, and at a top that is no saddle. On a conductor's layer the same fits are used, and are less sure, since they were made on insulators. They're corrected there by half of their mean miss on the clean face, for that precursor or else for others. Every site is taken to cover 0.2 nm², to match the calculated one, to ignore its neighbours and to trap each molecule that strikes it while it's empty. Desorption follows from that by detailed balance. “At once” marks a constant over kT/h, about 10¹³ s⁻¹, where this theory fails and no spread is given. A reaction's rate is how fast an unreacted site is converted for good, if that were its only reaction. A product can fall back until its by-product leaves, or until a further step uses it up, which is assumed to take a second. Only the time that a site spends unreacted is counted, so a rate can exceed that step's. An H atom that splits off an arriving molecule on a metal is assumed not to return. The rate includes the wait for a molecule, so it can't exceed the collisions, and methods that all reach that limit may still differ on the barrier. Tunnelling, other conformers and a weakly bound molecule's free gliding are left out, so the spread isn't the whole error. These are single steps on an ideal face, and not rates of growth.", "celsius": [150, 250, 350], "pressures_Pa": {"precursor": 10, "inhibitor": 100}}, "surfaces": {"TiN(100)": {"is": "bare TiN(100)", "work_function_eV": {"r²SCAN+rVV10": 2.79}}, "Si₃N₄": {"is": "amorphous Si₃N₄ with 4.3 NH₂ and 4.3 NH per nm²", "note": "This is one patch of 1.2 nm² of one glass, whose sites differ from each other and from other patches'. Its top has tetrahedra that share an edge, which may be unusually reactive.", "slab's_band_edges_from_the_vacuum_eV": {"r²SCAN+rVV10": {"highest_filled": -4.53, "lowest_empty": -0.76}, "HSE06-D3(BJ)": {"highest_filled": -5.15, "lowest_empty": -0.75}}}}, "precursor_on_the_clean_surfaces": {"TiN(100)": {"cell": "1.16 nm², 104 atoms before the gas, 3×3 k-points and 540 eV", "whole_molecule": {"held_by": "2 bonds between its C and the face's Ti and 3 bonds between its O and the face's Ti", "shortest_distances_Å": {"its C to the face's Ti": 2.13, "its O to the face's Ti": 2.13}, "its_most_stretched_bond": "C–O, by 8%", "bader_charge_of_the_bound_molecule_e": -1.15, "binding_energy_eV": {"r²SCAN+rVV10": -1.53, "rev-vdW-DF2": -1.04, "optB88-vdW": -1.26, "spread": "0.49 eV (32%)"}, "vibrations": "calculated", "desorption": {"log10_prefactor_per_second_at_250_C": 19.3, "log10_rate_constant_per_second": {"r²SCAN+rVV10": [1.7, 5.1, 7.4], "rev-vdW-DF2": [7.6, 9.9, 11.4], "optB88-vdW": [5.0, 7.8, 9.6], "spread": [5.9, 4.8, 4.0]}}}, "fastest_reaction_by_r²SCAN+rVV10_at_250_C": {"equation": "Ru(tmm)(CO)₃ → Ru(tmm)(CO)₂* + CO*", "doubts": ["Some of these results are doubtful; see the notes after them."], "sort": "scission of its Ru–CO bond", "lengths_at_its_top_Å": {"Ru–C, parting": 2.74}, "bader_charge_of_the_gas's_atoms_at_its_end_e": -1.15, "reaction_energy_eV": {"r²SCAN+rVV10": -1.75, "rev-vdW-DF2": -1.32, "optB88-vdW": -1.57, "spread": "0.43 eV (25%)"}, "vibrations": "calculated", "log10_prefactor_per_second_at_250_C": 13.1, "notes_on_the_results": {"doubts": ["By r²SCAN+rVV10 at 250 °C its product mostly falls back, so its rate rests on the assumed further step, and would be higher if that is quicker, as when its parts move apart on the metal or one of them desorbs.", "Its reaction energy is that of a lower form of the product, to which no way was calculated."]}}, "other_reactions": [{"equation": "Ru(tmm)(CO)₃ → RuC₇H₆O₃*, with new covalent bonds", "r²SCAN+rVV10": {"reaction_energy_eV": -1.32}, "notes_on_the_results": {"doubts": ["At 250 °C its product mostly falls back."]}}, {"equation": "Ru(tmm)(CO)₃ → C₇H₅O₃Ru* + H*, by C–H scission, with the H going to the face's N", "r²SCAN+rVV10": {"reaction_energy_eV": 0.11}, "notes_on_the_results": {"doubts": ["At 250 °C its product mostly falls back."]}}]}, "Si₃N₄": {"cell": "1.16 nm², 105 atoms before the gas, 1×1 k-points and 540 eV", "whole_molecule": {"held_by": "no bond or hydrogen bond, going by distances", "shortest_distances_Å": {"its H to the face's N": 2.42}, "bader_charge_of_the_bound_molecule_e": -0.03, "binding_energy_eV": {"r²SCAN+rVV10": -0.68, "rev-vdW-DF2": -0.58, "optB88-vdW": -0.78, "HSE06-D3(BJ)": -0.76, "ωB97M-V": -0.72, "spread": "0.20 eV (29%)"}, "vibrations": "calculated", "desorption": {"log10_prefactor_per_second_at_250_C": 17.0, "log10_rate_constant_per_second": {"r²SCAN+rVV10": [10.3, 11.6, 12.4], "rev-vdW-DF2": [11.5, 12.6, "at once"], "optB88-vdW": [9.1, 10.6, 11.7], "HSE06-D3(BJ)": [9.3, 10.8, 11.8], "ωB97M-V": [9.8, 11.2, 12.1], "spread": [2.4, 2.0, null]}}}, "fastest_reaction_by_r²SCAN+rVV10_at_250_C": {"equation": "Ru(tmm)(CO)₃ → Ru(tmm)(CO)₂* + CO", "sort": "loss of its CO to the gas", "lengths_at_its_top_Å": {"Ru–C, parting": 2.59, "Ru–N, forming": 2.79}, "reaction_energy_with_the_by_product_in_the_gas_eV": {"r²SCAN+rVV10": 0.4, "rev-vdW-DF2": 0.5, "optB88-vdW": 0.27, "HSE06-D3(BJ)": 0.17, "ωB97M-V": 0.06, "spread": "0.44 eV (110%)"}, "desorption_barrier_of_the_by_product_eV": {"r²SCAN+rVV10": 0.23, "rev-vdW-DF2": 0.2, "optB88-vdW": 0.27, "HSE06-D3(BJ)": 0.23, "ωB97M-V": 0.22, "spread": "0.07 eV (30%)"}, "vibrations": "calculated", "log10_prefactor_per_second_at_250_C": 13.0}, "other_reactions": [{"equation": "N–H* + Ru(tmm)(CO)₃ → N–Ru(CO)₃(tmm·H)*", "doubts": ["Some of these results are doubtful; see the notes after them."], "r²SCAN+rVV10": {"reaction_energy_eV": -0.41}, "notes_on_the_results": {"doubts": ["At 250 °C its product mostly falls back.", "Its saddle is very loose, or another motion's.", "Its reaction energy is that of a lower form of the product, to which no way was calculated."]}}, {"equation": "Ru(tmm)(CO)₃ → RuC₇H₆O₃(NH₂)*, with what it took from the face in brackets", "r²SCAN+rVV10": {"reaction_energy_eV": -0.61}}]}}, "inhibitor_on_the_clean_surfaces": {"TiN(100)": {"cell": "1.16 nm², 104 atoms before the gas, 3×3 k-points and 540 eV", "whole_molecule": {"held_by": "1 bond between its O and the face's Ti and 1 hydrogen bond between its H and the face's N", "shortest_distances_Å": {"its O to the face's Ti": 2.41, "its H to the face's N": 2.14}, "bader_charge_of_the_bound_molecule_e": -0.08, "binding_energy_eV": {"r²SCAN+rVV10": -1.13, "rev-vdW-DF2": -0.92, "optB88-vdW": -1.07, "spread": "0.21 eV (19%)"}, "vibrations": "calculated", "desorption": {"log10_prefactor_per_second_at_250_C": 17.3, "log10_rate_constant_per_second": {"r²SCAN+rVV10": [4.9, 7.3, 8.9], "rev-vdW-DF2": [7.3, 9.2], "optB88-vdW": [5.6, 7.8, 9.3]}}}, "fastest_reaction_by_r²SCAN+rVV10_at_250_C": {"equation": "phenol → OPh* + H*, by O–H scission, with the H going to the face's N", "doubts": ["Some of these results are doubtful; see the notes after them."], "sort": "scission of its O–H bond at the face's N", "lengths_at_its_top_Å": {"O–H, parting": 1.19, "H–N, forming": 1.35}, "bader_charge_of_the_gas's_atoms_at_its_end_e": -0.36, "vibrations": "calculated", "log10_prefactor_per_second_at_250_C": 12.6, "notes_on_the_results": {"doubts": ["By r²SCAN+rVV10 at 250 °C its H could return within a second, so its rate holds only if that H is carried off."]}}, "other_reactions": [{"equation": "phenol → C₆H₅O* + H*, by C–H scission, with the H going to the face's N", "notes_on_the_results": {"doubts": ["At 250 °C its product mostly falls back."]}}, {"equation": "phenol → C₆H₅O* + H*, by C–H scission, on the face's metal atoms", "doubts": ["Some of these results are doubtful; see the notes after them."], "notes_on_the_results": {"doubts": ["Its reaction energy is that of a lower form of the product, to which no way was calculated."]}}]}, "Si₃N₄": {"cell": "1.16 nm², 105 atoms before the gas, 1×1 k-points and 540 eV", "whole_molecule": {"held_by": "1 hydrogen bond between its H and the face's N and 1 hydrogen bond between its O and the face's H", "shortest_distances_Å": {"its H to the face's N": 1.67, "its O to the face's H": 2.2}, "its_most_stretched_bond": "O–H, by 5%", "bader_charge_of_the_bound_molecule_e": -0.07, "binding_energy_eV": {"r²SCAN+rVV10": -1.11, "rev-vdW-DF2": -1.01, "optB88-vdW": -1.17, "HSE06-D3(BJ)": -1.19, "ωB97M-V": -1.09, "spread": "0.18 eV (16%)"}, "vibrations": "calculated", "desorption": {"log10_prefactor_per_second_at_250_C": 17.8, "log10_rate_constant_per_second": {"r²SCAN+rVV10": [5.7, 8.0, 9.6], "rev-vdW-DF2": [6.8, 8.9, 10.3], "optB88-vdW": [5.0, 7.5, 9.1], "HSE06-D3(BJ)": [4.8, 7.3, 8.9], "ωB97M-V": [5.9, 8.2, 9.7], "spread": [2.0, 1.6, 1.4]}}}, "fastest_reaction_by_r²SCAN+rVV10_at_250_C": {"equation": "phenol → OPh* + H*, by O–H scission, opening one of the face's Si–N bonds", "sort": "scission of its O–H bond", "lengths_at_its_top_Å": {"O–H, parting": 2.26, "N–Si, parting": 1.92, "H–N, forming": 1.02, "O–Si, forming": 2.34}, "bader_charge_of_the_gas's_atoms_at_its_end_e": -0.49, "vibrations": "calculated", "log10_prefactor_per_second_at_250_C": 12.7}, "other_reactions": [{"equation": "NH₂* + phenol → OPh* + NH₃", "r²SCAN+rVV10": {"reaction_energy_with_the_by_product_in_the_gas_eV": -0.73}}]}}, "inhibitor_layers": {"TiN(100)": {"form": "a layer of C₆H₅O from phenol, held by O–Ti bonds (phenol → C₆H₅O* + ½ H₂)", "doubts": ["Some of these results are doubtful; see the notes after them."], "molecules_in_the_cell": 10, "molecules_per_nm2": 5.6, "height_Å": 6.7, "bonds_to_the_face": {"O–Ti": {"for_each_molecule": 1.0, "mean_Å": 1.82}}, "share_of_the_face_hidden_from_above": 1.0, "widest_opening_from_above_Å": 0.0, "widest_opening_with_one_missing_Å": 1.2, "energy_of_adding_the_first_eV": {"r²SCAN+rVV10": -1.96, "rev-vdW-DF2": -1.63, "optB88-vdW": -1.84, "spread": "0.33 eV (17%)"}, "notes_on_the_results": {"doubts": ["The program warned of the cell with 6 molecules (density in vacuum).", "The program warned of the cell with 7 molecules (density in vacuum).", "The program warned of the cell with 8 molecules (density in vacuum).", "The program warned of the cell with 9 molecules (density in vacuum).", "The program warned of the cell with 10 molecules (density in vacuum).", "The program warned of the cell with 11 molecules (density in vacuum).", "The program warned of the layer with a hole (density in vacuum)."]}}, "Si₃N₄": {"form": "a layer of C₆H₅O and H from phenol, held by O–Si bonds, in which each molecule has opened one of the face's own bonds (phenol → C₆H₅O* + H*)", "doubts": ["Some of these results are doubtful; see the notes after them."], "molecules_in_the_cell": 2, "molecules_per_nm2": 1.7, "height_Å": 4.6, "bonds_to_the_face": {"O–Si": {"for_each_molecule": 1.0, "mean_Å": 1.67}}, "share_of_the_face_hidden_from_above": 0.52, "widest_opening_from_above_Å": 4.8, "widest_opening_with_one_missing_Å": 8.1, "face's_protons_left_in_the_cell": {"N–H": 17}, "energy_of_adding_the_first_eV": {"r²SCAN+rVV10": -1.89, "rev-vdW-DF2": -1.61, "optB88-vdW": -1.81, "HSE06-D3(BJ)": -1.89, "ωB97M-V": -1.92, "spread": "0.31 eV (16%)"}, "notes_on_the_results": {"doubts": ["Its first molecule's energy is -1.89 eV in r²SCAN+rVV10, where the separate calculation of its reactions on the clean face gave -1.45, at another site or in another pose or cell."]}}}, "precursor_on_a_full_layer": {"TiN(100)": {"cell": "1.78 nm², with 280 atoms in the slab and its layer, 2×2 k-points and a cutoff of 540 eV", "not_searched": ["The clean face's reaction Ru(tmm)(CO)₃ → C₇H₅O₃Ru* + H*, by C–H scission, with the H going to the face's N wasn't searched here.", "The clean face's reaction Ru(tmm)(CO)₃ → RuC₇H₆O₃*, with new covalent bonds wasn't searched here."], "whole_molecule": {"held_by": "no bond or hydrogen bond, going by distances", "shortest_distances_Å": {"its C to an inhibitor's H": 2.62}, "height_of_its_Ru_above_the_undisturbed_layer's_highest_heavy_atom_Å": 4.0, "bader_charge_of_the_bound_molecule_e": -0.01, "binding_energy_eV": {"r²SCAN+rVV10": -0.41, "rev-vdW-DF2": -0.36, "optB88-vdW": -0.53, "spread": "0.17 eV (41%)"}, "vibrations": "estimated", "desorption": {"log10_rate_constant_per_second": {"r²SCAN+rVV10": ["at once", "at once", "at once"], "rev-vdW-DF2": ["at once", "at once", "at once"], "optB88-vdW": [12.6, "at once", "at once"]}}}}, "Si₃N₄": {"note": "These take the layer as given, though r²SCAN+rVV10 doesn't show it to stay at 150 or 350 °C.", "cell": "1.16 nm², with 131 atoms in the slab and its layer, 1×1 k-points and a cutoff of 540 eV", "not_searched": ["The clean face's reaction Ru(tmm)(CO)₃ → RuC₇H₆O₃(NH₂)*, with what it took from the face in brackets wasn't searched here."], "whole_molecule": {"held_by": "no bond or hydrogen bond, going by distances", "shortest_distances_Å": {"its H to an inhibitor's H": 2.11}, "height_of_its_Ru_above_the_undisturbed_layer's_highest_heavy_atom_Å": -0.7, "bader_charge_of_the_bound_molecule_e": -0.03, "binding_energy_eV": {"r²SCAN+rVV10": -0.76, "rev-vdW-DF2": -0.64, "optB88-vdW": -0.95, "HSE06-D3(BJ)": -0.84, "ωB97M-V": -0.84, "spread": "0.31 eV (41%)"}, "vibrations": "estimated", "desorption": {"log10_prefactor_per_second_at_250_C": 17.6, "log10_rate_constant_per_second": {"r²SCAN+rVV10": [9.8, 11.3, 12.3], "rev-vdW-DF2": [11.2, 12.5, "at once"], "optB88-vdW": [7.6, 9.5, 10.8], "HSE06-D3(BJ)": [8.9, 11.6], "ωB97M-V": [8.8, 11.6]}}}, "fastest_reaction_by_r²SCAN+rVV10_at_250_C": {"equation": "Ru(tmm)(CO)₃ → Ru(tmm)(CO)₂* + CO", "doubts": ["Some of these results are doubtful; see the notes after them."], "sort": "loss of its CO to the gas", "lengths_at_its_top_Å": {"Ru–C, parting": 2.68, "Ru–N, forming": 2.88}, "reaction_energy_with_the_by_product_in_the_gas_eV": {"r²SCAN+rVV10": 0.49, "rev-vdW-DF2": 0.57, "optB88-vdW": 0.28, "HSE06-D3(BJ)": 0.35, "ωB97M-V": 0.17, "spread": "0.40 eV (82%)"}, "desorption_barrier_of_the_by_product_eV": {"r²SCAN+rVV10": 0.1, "rev-vdW-DF2": 0.09, "optB88-vdW": 0.13, "HSE06-D3(BJ)": 0.11, "ωB97M-V": 0.1, "spread": "0.04 eV (40%)"}, "vibrations": "estimated", "log10_prefactor_per_second_at_250_C": 12.7, "notes_on_the_results": {"doubts": ["Its saddle wasn't followed down to the reactants and the products."]}}, "other_reactions": [{"equation": "[C₆H₅O]* + Ru(tmm)(CO)₃ → [C₆H₅O]Ru(tmm)(CO)₂* + CO, where the inhibitor's group is in square brackets", "doubts": ["Some of these results are doubtful; see the notes after them."], "r²SCAN+rVV10": {"reaction_energy_with_the_by_product_in_the_gas_eV": 1.2}, "notes_on_the_results": {"doubts": ["Its product is a neutral RuC₆H₆O₂ with no bond to the face or the layer, which could desorb. That wasn't calculated, so its rate isn't that of anything's staying, and leaves out any escape before that product falls back."]}}]}}, "precursor_on_a_layer_with_one_molecule_missing": {"TiN(100)": {"cell": "1.78 nm², with 268 atoms in the slab and its layer, 2×2 k-points and a cutoff of 540 eV", "doubts": ["Some of these results are doubtful; see the notes after them."], "not_searched": ["The clean face's reaction Ru(tmm)(CO)₃ → C₇H₅O₃Ru* + H*, by C–H scission, with the H going to the face's N wasn't searched here.", "The clean face's reaction Ru(tmm)(CO)₃ → RuC₇H₆O₃*, with new covalent bonds wasn't searched here."], "whole_molecule": {"held_by": "no bond or hydrogen bond, going by distances", "shortest_distances_Å": {"its C to an inhibitor's H": 2.76}, "height_of_its_Ru_above_the_undisturbed_layer's_highest_heavy_atom_Å": 3.8, "bader_charge_of_the_bound_molecule_e": -0.02, "binding_energy_eV": {"r²SCAN+rVV10": -0.39, "rev-vdW-DF2": -0.31, "optB88-vdW": -0.49, "spread": "0.18 eV (46%)"}, "vibrations": "estimated", "desorption": {"log10_rate_constant_per_second": {"r²SCAN+rVV10": ["at once", "at once", "at once"], "rev-vdW-DF2": ["at once", "at once", "at once"], "optB88-vdW": ["at once", "at once", "at once"]}}}, "notes_on_the_results": {"doubts": ["The search took the layer to a lower form. Relaxed alone in r²SCAN+rVV10, it lies 0.38 eV lower for the bound precursor, and that energy counts from it. No barrier to the layer's change was calculated."]}}, "Si₃N₄": {"note": "These take the layer as given, though r²SCAN+rVV10 doesn't show it to stay at 150 or 350 °C.", "cell": "1.16 nm², with 118 atoms in the slab and its layer, 1×1 k-points and a cutoff of 540 eV", "not_searched": ["The clean face's reaction Ru(tmm)(CO)₃ → RuC₇H₆O₃(NH₂)*, with what it took from the face in brackets wasn't searched here."], "whole_molecule": {"held_by": "no bond or hydrogen bond, going by distances", "shortest_distances_Å": {"its C to the face's H": 2.48}, "height_of_its_Ru_above_the_undisturbed_layer's_highest_heavy_atom_Å": -1.1, "bader_charge_of_the_bound_molecule_e": -0.01, "binding_energy_eV": {"r²SCAN+rVV10": -0.74, "rev-vdW-DF2": -0.65, "optB88-vdW": -0.93, "HSE06-D3(BJ)": -0.83, "ωB97M-V": -0.82, "spread": "0.28 eV (38%)"}, "vibrations": "estimated", "desorption": {"log10_prefactor_per_second_at_250_C": 17.6, "log10_rate_constant_per_second": {"r²SCAN+rVV10": [10.1, 11.5, 12.5], "rev-vdW-DF2": [11.1, 12.4, "at once"], "optB88-vdW": [7.8, 9.6, 10.9], "HSE06-D3(BJ)": [8.9, 10.6, 11.7], "ωB97M-V": [9.1, 10.8, 11.8], "spread": [3.3, 2.8, null]}}}, "other_reactions": [{"equation": "[C₆H₅O]* + Ru(tmm)(CO)₃ → [C₆H₅O]Ru(tmm)(CO)₂* + CO, where the inhibitor's group is in square brackets", "r²SCAN+rVV10": {"reaction_energy_with_the_by_product_in_the_gas_eV": 1.31}}]}}, "comparison": {"about": "These are calculated steps on ideal slabs, and no forecast of whether or where a film grows, even where the methods agree. A rule that we built on such steps called 22 of 50 published cases of selective deposition rightly (44%), where always saying “no selectivity” gets 25. What follows comes from the same states as the rates above. The precursor's uptake is how often an empty site gains it for at least a second. Where the bound molecule stays that long, every collision is assumed to count, less any that a calculated saddle before that state turns back. Otherwise it's the collisions times the chance of its likeliest reaction that leaves its central atom there. It has a range where a product can fall back or carry that atom off, or where the whole molecule, if it ignored its neighbours, would fill most sites but leaves within a second, as the further step that uses that state up takes a second or no time. Where r²SCAN+rVV10 has a by-product leave within that second, its calculated exit is the further step, and gives no range. By our own criterion the inhibitor stays where a lone molecule takes the layer's form within 100 s at 100 Pa, and then can't return to the gas within a second. A form that loses an H to a metal, or an acidic one to a bare metallic nitride's N or a metal's adsorbed O (whose hop to the metal is assumed), stays instead unless it's over 0.2 eV uphill in free energy, with that H adsorbed or gone as H₂ at 0.1 Pa, and always where we lack the H's energy. The layer is then taken to be complete, unless heat removes one of its molecules, or takes one over the top of a scission on a metal (other than a β hydrogen's), within a second, which may only thin it, and the precursor then has no rate. Nor has it where a form that wouldn't last crosses such a top, or loses one of two fragments other than H, sooner than it returns to the gas. Otherwise, where no form stays the surface is taken to be clean, though a few molecules may still break there, and where only another form does, whose layer wasn't calculated, the precursor has no rate. A layer is full by our own cut-off on what a further molecule gains, and a missing molecule's site is as it was before the inhibitor came. Further bonds, cross-links and reactions of a molecule's leftover ligands are left out, and only a few sorts of loss were searched. A form that has given off a by-product is assumed not to return, though on a hydroxylated oxide it might, by taking a neighbouring OH's proton.", "the_inhibitor's_fate": {"TiN(100)": {"note": "These leave out its decomposition, which has no calculated rate.", "r²SCAN+rVV10": ["stays unless it decomposes", "stays unless it decomposes", "stays unless it decomposes"], "rev-vdW-DF2": ["stays unless it decomposes", "stays but may not fill its layer", "stays but may not fill its layer"], "optB88-vdW": ["stays unless it decomposes", "stays unless it decomposes", "stays unless it decomposes"]}, "Si₃N₄": {"note": "These leave out its decomposition, which has no calculated rate.", "r²SCAN+rVV10": ["doesn't stay by the paths that were found", "stays", "stays in another form"], "rev-vdW-DF2": ["doesn't stay by the paths that were found", "stays", "stays in another form"], "optB88-vdW": ["stays", "stays", "stays in another form"], "HSE06-D3(BJ)": ["doesn't stay by the paths that were found", "stays", "stays in another form"], "ωB97M-V": ["doesn't stay by the paths that were found", "reacts too slowly to stay", "stays"]}}, "log10_of_the_precursor's_uptake_on_TiN(100)_over_that_on_Si₃N₄": {"without the inhibitor": {"r²SCAN+rVV10": ["9.8 to 14.6", "7.6 to 13.8", "4.3 to 12.1"], "rev-vdW-DF2": ["6.8 to 14.6", "3.6 to 12.0", "0.9 to 9.7"], "optB88-vdW": ["6.6 to 12.8", "3.6 to 11.2", "0.9 to 9.0"], "spread": [3.2, 4.0, 3.4]}}, "at_250_C": {"the inhibitor": "By r²SCAN+rVV10, on TiN(100) the inhibitor stays unless it decomposes, and on Si₃N₄ it stays. On TiN(100) the layer's form lasts only if the H that it loses is carried off. On TiN(100) no rate is given for the layer's loss by heat or H₂. On Si₃N₄ no rate is given for the layer's loss by heat or H₂. By ωB97M-V, on Si₃N₄ it reacts too slowly to stay.", "without the inhibitor": "By r²SCAN+rVV10, on TiN(100) the precursor is taken up by reacting (Ru(tmm)(CO)₃ → Ru(tmm)(CO)₂* + CO*), at about 10^3 s⁻¹, or at about 10^4 s⁻¹ if the product of another path (Ru(tmm)(CO)₃ → RuC₇H₆O₃*, with new covalent bonds), which can fall back, is used up at once. On Si₃N₄ the precursor is taken up by reacting (Ru(tmm)(CO)₃ → Ru(tmm)(CO)₂* + CO), at about 10^-10 s⁻¹, or at about 10^-5 s⁻¹ if the product of another path (N–H* + Ru(tmm)(CO)₃ → N–Ru(CO)₃(tmm·H)*), which can fall back, is used up at once. Its calculated uptake is at least tenfold faster on TiN(100) by all 3 methods."}}, "run_times": {"about": "Measured hours of all the calculations that this pair draws on, most of which other records share. A card is a GPU.", "programs": ["dft", "dft", "PET-MAD-S 1.6.0", "simple-dftd3 1.7"], "r²SCAN+rVV10": {"core_hours": 1308.71}, "rev-vdW-DF2": {"core_hours": 184.92}, "optB88-vdW": {"core_hours": 203.5}, "HSE06-D3(BJ)": {"core_hours": 31.1, "card_hours": 0.06}, "ωB97M-V": {"core_hours": 164.84, "card_hours": 0.11}, "searches, and other runs": {"core_hours": 750.56, "card_hours": 0.31}}}